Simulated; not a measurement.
{"material": "amorphous SiO₂/largely crystalline HfO₂ with an oxide layer of 50% Lu and 50% Nd", "family": "dipole layers between amorphous silica and largely crystalline hafnia", "design": {"dopant": "Lu", "codopant": "Nd", "share": 50}, "added_cations_1e14_per_cm2": {"Lu": 3.63, "Nd": 3.63}, "method": "Learned potentials made this structure. NEP89 quenched the two films, and PET-MAD relaxed them, and then, with every mass set to 25 u, melted the middle of the stack at 5000 K, held it at 3200 K for 4.5 ps, cooled it to 1400 K in 9 ps and then to 100 K, and relaxed it. r²SCAN in our DFT code at 500 eV (PAW, Γ point, dipole correction) then relaxed it for up to 12 steps, towards 0.12 eV/Å. Atoms tagged 0 stayed where the potentials put them, and those tagged 2 moved as one body. The undoped stacks' and crystalline oxides' values were calculated beforehand in our DFT code, with the same PAW files. A threshold shift is the vacuum step of a blank, which is the same stack with a layer of HfO₂, less this stack's. The learned potential is poor for open 4f shells, so it melted La in place of Nd, and only the DFT relaxation tells the two apart. There Nd is trivalent, with its 4f electrons held in the core, so their levels are left out of the gap.", "check_against_measurements": "This method missed its check: for six elements, differences between mean shifts were 0.32 V off, where 0.25 was allowed and predicting no change gives 0.44. That supports a large change's direction, and not its size. The other quantities are unchecked. No measured shift was compared for Lu. No measured shift was compared for Nd.", "limits": "There is no silicon channel, gate metal or fixed charge, and the layer was put at the interface by hand. The potentials have no explicit long-range electrostatics. PET-MAD's energies favour large dipoles more than r²SCAN's do, so it probably exaggerates differences between layers. The slab's free faces can set its gap. The melt's height is fixed by an assumed volume for each oxide, which the added thickness mostly repeats.", "note": "This is one small glass. Its step scatters from glass to glass by 0.6 to 1.2 V, depending on the layer, so only the mean of many is a prediction. A state's shares are as our DFT code divides it among the atoms, and another division would give other shares.", "caution": "Some of these results are doubtful; see the notes after them.", "zero_of_the_shifts": "The blank only adds HfO₂ to HfO₂, which should shift nothing, yet its vacuum step lies 0.26 ± 0.05 V from that of the stack with no layer, for an unknown cause. So the zero of these shifts is unsure by about that much, and those from the blank were mostly more negative than the measured ones.", "threshold_shift_of_all_cells_V": {"mean": -0.295, "standard_error": 0.064, "cells": 128, "mean_from_the_stack_with_no_layer": -0.03}, "r2SCAN": {"vacuum_step_hafnia_less_silica_eV": -1.5, "slab_gap_eV": 4.498, "highest_filled_state_shares": {"O": 0.95, "Si": 0.0, "Hf": 0.04, "Nd": 0.0, "Lu": 0.01}, "lowest_empty_state_shares": {"O": 0.41, "Si": 0.0, "Hf": 0.57, "Nd": 0.01, "Lu": 0.01}, "threshold_shift_V": 0.224, "largest_force_left_eV_per_angstrom": 0.119, "dopants": {"Lu": {"effective_coordination_number": 5.84, "oxygen_bond_angstrom": 2.237, "share_of_its_oxygens_on_Si": 0.19, "share_of_its_oxygens_on_Hf": 0.86}, "Nd": {"effective_coordination_number": 5.06, "oxygen_bond_angstrom": 2.357, "share_of_its_oxygens_on_Si": 0.67, "share_of_its_oxygens_on_Hf": 0.56}}, "Si_O_Si_bridges": 40, "oxygens_on_one_Si": 16, "O_O_bonds": 0}, "structure_from_the_learned_potentials": {"cell_angstrom": [10.5, 10.5, 29.0], "elements": "O O O O O O Si O Si Si Si O O O O O Si Si Si O O O O O O Si Si Si O O O Si O O O O Si O O O O Si O O O O Si Si O O Si Si O O Si O O O O O Si Si Si Si O O O Si O O O Si O O Hf O O Hf Hf Hf O O O Hf O O O O Hf O O O Hf O O Hf O O O O Hf O Hf O O Hf O O O O O O Hf Hf Hf O Hf Hf O O O Hf Hf O Hf O O O Hf O Hf O O O O O O O O Hf Hf O O Hf O O Nd O O Lu Lu Lu O O O O O O O Nd Nd O Nd Lu", "tags": "01000110010010111010110110011101111010000110111101110000110000011010101022221112112112212212212122211122122221112211111112221112121121212122221111111111111111111111", "positions_angstrom": [[2.609, 7.785, 8.211], [6.195, 6.481, 11.692], [5.663, 5.964, 8.428], [4.306, 8.141, 6.262], [8.296, 1.01, 6.099], [8.772, 7.22, 12.038], [9.192, 0.756, 12.186], [8.242, 5.737, 7.423], [5.286, 4.387, 8.361], [9.186, 3.705, 11.39], [10.488, 8.053, 6.376], [6.395, 3.799, 7.352], [4.628, 6.549, 13.813], [2.153, 3.563, 5.642], [5.281, 3.88, 9.919], [1.258, 9.714, 9.357], [8.877, 3.629, 16.703], [8.825, 5.439, 5.936], [1.281, 8.095, 9.137], [3.838, 4.085, 7.699], [4.396, 1.007, 9.985], [7.484, 5.913, 16.594], [0.274, 1.742, 5.932], [10.344, 4.394, 12.294], [5.447, 9.019, 12.245], [6.728, 1.001, 6.429], [0.624, 3.317, 6.177], [4.027, 1.17, 11.555], [7.784, 6.949, 9.662], [9.815, 0.371, 10.758], [6.477, 1.127, 8.057], [5.618, 0.313, 9.161], [9.123, 2.19, 17.494], [6.686, 10.352, 10.289], [5.577, 4.209, 12.674], [6.797, 8.0, 7.446], [0.698, 3.301, 9.303], [1.538, 8.068, 5.858], [9.853, 0.628, 8.127], [2.889, 5.972, 6.187], [6.051, 10.086, 6.005], [5.844, 5.818, 13.146], [1.227, 1.763, 9.484], [4.785, 4.361, 5.282], [3.495, 5.273, 11.605], [1.592, 4.145, 10.301], [4.575, 4.129, 11.345], [0.274, 0.462, 9.438], [9.567, 6.902, 5.638], [9.666, 3.295, 9.904], [6.389, 10.217, 11.882], [7.751, 6.392, 11.164], [9.976, 4.324, 5.607], [4.895, 9.647, 8.327], [7.15, 6.618, 8.24], [6.222, 2.207, 5.445], [1.843, 2.614, 13.863], [1.382, 7.482, 10.637], [7.487, 4.775, 5.173], [0.604, 3.731, 7.731], [3.409, 4.463, 6.165], [5.507, 8.925, 7.008], [6.265, 3.812, 5.732], [7.787, 6.668, 15.212], [1.976, 8.509, 14.067], [0.049, 7.833, 8.028], [7.997, 4.771, 11.216], [2.859, 7.511, 6.627], [2.946, 0.223, 12.228], [9.984, 9.557, 6.027], [7.841, 10.382, 12.612], [9.77, 0.587, 6.52], [8.838, 3.779, 21.813], [1.846, 9.03, 21.82], [7.089, 10.443, 22.298], [3.589, 1.384, 23.827], [10.486, 4.942, 20.13], [1.871, 4.013, 12.353], [1.947, 3.488, 19.609], [5.34, 2.531, 23.401], [1.315, 7.047, 16.878], [3.675, 2.589, 18.993], [3.594, 9.075, 23.778], [7.025, 1.346, 17.412], [1.421, 7.161, 19.478], [1.842, 6.308, 22.01], [7.092, 6.634, 23.822], [0.072, 9.948, 19.865], [7.09, 5.193, 22.297], [1.841, 3.78, 21.816], [0.514, 9.994, 15.96], [5.344, 3.777, 21.814], [3.59, 10.443, 22.301], [7.175, 4.841, 20.217], [8.84, 9.028, 21.816], [5.427, 3.994, 19.583], [0.092, 6.634, 23.824], [5.339, 1.056, 22.012], [7.091, 1.385, 23.823], [9.273, 7.194, 14.885], [0.088, 6.186, 18.348], [10.162, 0.369, 13.406], [8.84, 2.531, 23.398], [3.592, 3.826, 23.772], [6.951, 2.632, 19.046], [1.843, 7.779, 23.402], [1.841, 1.058, 22.012], [0.09, 1.386, 23.825], [3.592, 6.632, 23.823], [3.542, 10.401, 20.257], [1.709, 4.655, 17.966], [3.525, 4.916, 20.162], [0.091, 10.444, 22.301], [3.591, 5.193, 22.296], [8.645, 9.15, 19.496], [7.095, 10.272, 20.245], [3.608, 1.141, 17.277], [2.285, 8.67, 16.097], [5.373, 0.212, 18.076], [6.896, 8.027, 15.523], [6.631, 8.19, 18.752], [5.342, 7.78, 23.398], [1.841, 2.53, 23.4], [0.09, 9.076, 23.776], [5.284, 9.454, 19.686], [8.527, 10.291, 17.827], [0.222, 2.376, 19.579], [8.841, 1.055, 22.01], [2.061, 9.02, 19.752], [5.339, 9.028, 21.813], [8.899, 3.538, 19.708], [5.203, 5.426, 18.162], [5.342, 6.305, 22.008], [3.256, 10.498, 15.6], [7.088, 9.076, 23.773], [3.877, 7.999, 19.489], [7.091, 3.827, 23.774], [5.51, 1.089, 12.344], [0.088, 3.827, 23.771], [0.09, 5.195, 22.297], [8.841, 7.78, 23.401], [8.842, 6.307, 22.01], [9.237, 7.531, 18.619], [5.988, 7.121, 17.242], [7.266, 0.741, 15.485], [9.956, 4.006, 15.595], [6.224, 2.458, 14.431], [5.053, 2.148, 16.354], [4.045, 7.628, 16.764], [1.492, 3.883, 15.628], [0.254, 0.762, 17.882], [3.18, 6.316, 18.38], [1.772, 5.293, 13.865], [7.19, 5.669, 14.044], [2.221, 9.944, 17.952], [3.66, 2.777, 11.73], [7.374, 3.287, 16.231], [8.675, 2.331, 12.175], [9.143, 4.622, 18.002], [3.53, 7.838, 12.248], [8.835, 9.624, 15.228], [1.795, 2.076, 16.926], [0.207, 6.884, 13.034], [1.752, 0.446, 14.062]]}, "structure_after_r2SCAN": {"cell_angstrom": [10.5, 10.5, 29.0], "elements": "O O O O O O Si O Si Si Si O O O O O Si Si Si O O O O O O Si Si Si O O O Si O O O O Si O O O O Si O O O O Si Si O O Si Si O O Si O O O O O Si Si Si Si O O O Si O O O Si O O Hf O O Hf Hf Hf O O O Hf O O O O Hf O O O Hf O O Hf O O O O Hf O Hf O O Hf O O O O O O Hf Hf Hf O Hf Hf O O O Hf Hf O Hf O O O Hf O Hf O O O O O O O O Hf Hf O O Hf O O Nd O O Lu Lu Lu O O O O O O O Nd Nd O Nd Lu", "tags": "01000110010010111010110110011101111010000110111101110000110000011010101022221112112112212212212122211122122221112211111112221112121121212122221111111111111111111111", "positions_angstrom": [[2.609, 7.785, 8.211], [6.262, 6.665, 11.652], [5.663, 5.964, 8.428], [4.306, 8.141, 6.262], [8.296, 1.01, 6.099], [8.832, 7.495, 11.933], [9.167, 0.95, 12.13], [8.242, 5.737, 7.423], [5.286, 4.387, 8.361], [9.254, 3.912, 11.36], [10.488, 8.053, 6.376], [6.395, 3.799, 7.352], [4.848, 6.533, 13.891], [2.153, 3.563, 5.642], [5.411, 3.878, 9.897], [1.219, 9.72, 9.391], [9.03, 3.934, 16.39], [8.825, 5.439, 5.936], [1.283, 8.11, 9.128], [3.838, 4.085, 7.699], [4.403, 1.141, 9.881], [7.67, 6.189, 16.348], [0.274, 1.742, 5.932], [10.438, 4.644, 12.19], [5.451, 9.138, 12.412], [6.728, 1.001, 6.429], [0.624, 3.317, 6.177], [4.025, 1.351, 11.44], [7.822, 7.072, 9.599], [9.766, 0.504, 10.719], [6.477, 1.127, 8.057], [5.599, 0.331, 9.142], [9.297, 2.515, 17.215], [6.606, 10.311, 10.295], [5.745, 4.334, 12.577], [6.797, 8.0, 7.446], [0.748, 3.335, 9.286], [1.538, 8.068, 5.858], [9.853, 0.628, 8.127], [2.889, 5.972, 6.187], [6.051, 10.086, 6.005], [6.048, 5.916, 13.089], [1.24, 1.791, 9.48], [4.785, 4.361, 5.282], [3.679, 5.456, 11.463], [1.706, 4.221, 10.177], [4.71, 4.257, 11.286], [0.273, 0.5, 9.436], [9.567, 6.902, 5.638], [9.734, 3.398, 9.913], [6.353, 10.306, 11.896], [7.826, 6.602, 11.12], [9.976, 4.324, 5.607], [4.895, 9.647, 8.327], [7.15, 6.618, 8.24], [6.222, 2.207, 5.445], [1.903, 2.896, 13.682], [1.394, 7.485, 10.628], [7.487, 4.775, 5.173], [0.604, 3.731, 7.731], [3.409, 4.463, 6.165], [5.507, 8.925, 7.008], [6.265, 3.812, 5.732], [8.02, 6.905, 14.962], [2.091, 8.675, 13.826], [0.049, 7.833, 8.028], [8.076, 4.977, 11.16], [2.859, 7.511, 6.627], [2.883, 0.472, 12.066], [9.984, 9.557, 6.027], [7.815, 10.603, 12.568], [9.77, 0.587, 6.52], [9.019, 4.123, 21.446], [2.026, 9.374, 21.453], [7.27, 10.787, 21.932], [3.77, 1.728, 23.46], [10.659, 5.28, 19.781], [1.968, 4.256, 12.194], [2.147, 3.791, 19.28], [5.521, 2.875, 23.034], [1.514, 7.285, 16.554], [3.861, 2.903, 18.652], [3.775, 9.419, 23.412], [7.21, 1.635, 17.122], [1.585, 7.48, 19.129], [2.023, 6.652, 21.644], [7.272, 6.978, 23.456], [0.244, 10.276, 19.53], [7.271, 5.537, 21.93], [2.022, 4.124, 21.449], [0.67, 10.257, 15.725], [5.525, 4.121, 21.448], [3.771, 10.787, 21.935], [7.344, 5.195, 19.855], [9.021, 9.372, 21.45], [5.62, 4.332, 19.23], [0.273, 6.978, 23.458], [5.52, 1.4, 21.646], [7.272, 1.729, 23.456], [9.502, 7.468, 14.706], [0.253, 6.498, 18.01], [10.165, 0.57, 13.326], [9.021, 2.875, 23.031], [3.773, 4.17, 23.406], [7.129, 2.964, 18.728], [2.024, 8.123, 23.036], [2.022, 1.402, 21.645], [0.271, 1.73, 23.458], [3.774, 6.976, 23.456], [3.732, 10.719, 19.893], [1.886, 4.95, 17.639], [3.703, 5.238, 19.805], [0.272, 10.788, 21.934], [3.772, 5.537, 21.93], [8.826, 9.448, 19.167], [7.271, 10.593, 19.874], [3.792, 1.438, 16.945], [2.433, 8.956, 15.822], [5.541, 0.517, 17.739], [7.088, 8.255, 15.174], [6.806, 8.487, 18.384], [5.522, 8.124, 23.032], [2.022, 2.874, 23.034], [0.271, 9.42, 23.409], [5.46, 9.744, 19.33], [8.736, 10.596, 17.504], [0.415, 2.704, 19.269], [9.022, 1.399, 21.644], [2.244, 9.32, 19.417], [5.52, 9.372, 21.447], [9.089, 3.836, 19.361], [5.351, 5.734, 17.787], [5.522, 6.649, 21.641], [3.396, 10.772, 15.29], [7.269, 9.42, 23.406], [4.041, 8.289, 19.185], [7.272, 4.171, 23.408], [5.497, 1.219, 12.24], [0.269, 4.171, 23.405], [0.272, 5.539, 21.931], [9.022, 8.124, 23.035], [9.023, 6.651, 21.644], [9.428, 7.88, 18.212], [6.139, 7.414, 16.885], [7.449, 0.945, 15.257], [10.129, 4.327, 15.308], [6.448, 2.581, 14.139], [5.199, 2.44, 15.996], [4.201, 7.986, 16.464], [1.667, 4.234, 15.426], [0.434, 1.07, 17.592], [3.344, 6.625, 18.033], [1.966, 5.628, 13.618], [7.478, 5.833, 13.832], [2.398, 10.258, 17.643], [3.745, 2.965, 11.669], [7.549, 3.542, 15.896], [8.703, 2.55, 12.169], [9.317, 4.93, 17.682], [3.688, 7.78, 12.341], [8.995, 9.829, 15.097], [1.96, 2.372, 16.622], [0.332, 7.138, 12.821], [1.789, 0.749, 13.897]]}, "notes_on_the_results": {"known_limit": "Where our DFT code holds a lanthanide's 4f shell in the core, it uses pslibrary's PAW files with an added f projector. That projector was set by agreement with VASP, so a repeat in VASP isn't wholly independent. "}, "run_times": ["melt and quench of 2 cells with the learned potential PET-MAD, 64 runs (164 atoms): 2,451 to 6,297 s each on 4 vCPUs (AMD EPYC, Intel Xeon).", "r²SCAN relaxation in our DFT code, 128 runs (164 atoms): 128 to 1,250 s each on 16 vCPUs (AMD EPYC, Intel Xeon).", "HSE06 single point in our DFT code, 4 runs (164 atoms): 422 to 1,020 s each on 16 vCPUs (AMD EPYC, Intel Xeon)."]}